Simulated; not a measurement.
{"material": "amorphous SiO₂/largely crystalline HfO₂ with an oxide layer of 50% Ca and 50% Ga", "family": "dipole layers between amorphous silica and largely crystalline hafnia", "design": {"dopant": "Ca", "codopant": "Ga", "share": 50}, "added_cations_1e14_per_cm2": {"Ca": 3.63, "Ga": 3.63}, "method": "Learned potentials made this structure. NEP89 quenched the two films, and PET-MAD relaxed them, and then, with every mass set to 25 u, melted the middle of the stack at 5000 K, held it at 3200 K for 4.5 ps, cooled it to 1400 K in 9 ps and then to 100 K, and relaxed it. r²SCAN at 500 eV (PAW, Γ point, dipole correction) then relaxed it for up to 12 steps, towards 0.12 eV/Å. Atoms tagged 0 stayed where the potentials put them, and those tagged 2 moved as one body. The undoped stacks' and crystalline oxides' values were calculated beforehand in the DFT code, with the same PAW files. A threshold shift is the vacuum step of a blank, which is the same stack with a layer of HfO₂, less this stack's.", "check_against_measurements": "This method missed its check: for six elements, differences between mean shifts were 0.32 V off, where 0.25 was allowed and predicting no change gives 0.44. That supports a large change's direction, and not its size. The other quantities are unchecked. No measured shift was compared for Ca. No measured shift was compared for Ga.", "limits": "There is no silicon channel, gate metal or fixed charge, and the layer was put at the interface by hand. The potentials have no explicit long-range electrostatics. PET-MAD's energies favour large dipoles more than r²SCAN's do, so it probably exaggerates differences between layers. The slab's free faces can set its gap. The melt's height is fixed by an assumed volume for each oxide, which the added thickness mostly repeats.", "note": "This is one small glass. Its step scatters from glass to glass by 0.6 to 1.2 V, depending on the layer, so only the mean of many is a prediction. A state's shares are as the DFT code divides it among the atoms, and another division would give other shares.", "zero_of_the_shifts": "The blank only adds HfO₂ to HfO₂, which should shift nothing, yet its vacuum step lies 0.26 ± 0.05 V from that of the stack with no layer, for an unknown cause. So the zero of these shifts is unsure by about that much, and those from the blank were mostly more negative than the measured ones.", "threshold_shift_of_all_cells_V": {"mean": -0.454, "standard_error": 0.081, "cells": 127, "mean_from_the_stack_with_no_layer": -0.193}, "r2SCAN": {"vacuum_step_hafnia_less_silica_eV": -0.462, "slab_gap_eV": 3.524, "highest_filled_state_shares": {"O": 0.96, "Si": 0.0, "Hf": 0.04, "Ga": 0.0, "Ca": 0.0}, "lowest_empty_state_shares": {"O": 0.55, "Si": 0.06, "Hf": 0.09, "Ga": 0.24, "Ca": 0.07}, "threshold_shift_V": -1.161, "largest_force_left_eV_per_angstrom": 0.064, "dopants": {"Ca": {"effective_coordination_number": 4.53, "oxygen_bond_angstrom": 2.333, "share_of_its_oxygens_on_Si": 0.68, "share_of_its_oxygens_on_Hf": 0.37}, "Ga": {"effective_coordination_number": 4.12, "oxygen_bond_angstrom": 1.873, "share_of_its_oxygens_on_Si": 0.41, "share_of_its_oxygens_on_Hf": 0.59}}, "Si_O_Si_bridges": 41, "oxygens_on_one_Si": 14, "O_O_bonds": 0}, "structure_from_the_learned_potentials": {"cell_angstrom": [10.5, 10.5, 28.0], "elements": "O Si O Si O O O Si Si Si Si O O O O O O O Si O O O O O O O O Si Si O O O Si Si Si Si O O O O O Si O Si Si O O Si O O O Si Si Si O O Si O O O O O O O O O O Si Si O O Si O O O O Hf O Hf O Hf O O O O O O O Hf O O O O Hf O Hf Hf Hf Hf Hf O O O O O O O O Hf Hf O O O O O O O O Hf Hf O O Hf O Hf O O Hf O Hf O Hf O O Hf O Hf O Hf Hf O Hf O O O O Ga O Ca O Ca Ga O Ga O O O Ca Ca O O Ga", "tags": "111000110111011110001100110111010010110011110001111000000001000001000001122112111111121221121221221122221211112111222112122222222112112122121122111111111111111111", "positions_angstrom": [[0.74, 3.624, 14.423], [3.423, 2.212, 12.123], [6.059, 2.896, 8.868], [8.991, 2.382, 6.276], [5.299, 9.043, 7.175], [9.316, 6.219, 5.19], [2.159, 1.803, 13.175], [9.134, 0.332, 12.83], [4.609, 7.704, 7.758], [1.749, 4.358, 11.238], [7.616, 2.626, 11.654], [1.72, 10.224, 10.1], [9.418, 9.768, 7.537], [9.912, 0.061, 11.436], [6.97, 5.384, 9.583], [3.652, 6.706, 11.596], [4.446, 4.907, 9.58], [3.86, 3.095, 8.063], [1.38, 1.75, 6.635], [6.755, 5.609, 5.182], [3.178, 3.849, 11.945], [4.668, 7.855, 9.425], [10.026, 8.776, 5.189], [5.055, 3.831, 5.923], [9.13, 9.544, 13.778], [7.973, 1.898, 10.233], [8.08, 2.36, 7.63], [4.744, 7.818, 11.069], [0.69, 2.585, 13.183], [8.464, 3.709, 12.41], [10.437, 7.407, 7.387], [4.668, 1.672, 12.929], [5.292, 5.45, 5.856], [2.692, 6.386, 6.207], [2.621, 0.828, 9.349], [8.342, 5.941, 8.815], [6.193, 7.388, 11.775], [9.55, 5.586, 9.753], [0.071, 2.704, 6.548], [8.96, 0.892, 5.571], [1.925, 4.323, 9.646], [0.53, 9.494, 10.898], [0.628, 3.242, 11.705], [7.873, 0.955, 17.317], [9.948, 10.167, 6.039], [8.339, 5.241, 7.375], [8.464, 3.611, 5.357], [7.216, 1.774, 8.806], [5.103, 6.757, 14.199], [1.081, 8.631, 12.153], [6.164, 3.523, 11.304], [4.161, 2.634, 6.541], [5.199, 0.071, 7.69], [8.218, 5.172, 5.756], [0.951, 0.298, 6.036], [2.693, 2.35, 5.869], [10.4, 7.28, 5.756], [2.547, 5.174, 7.3], [3.906, 0.121, 8.668], [10.299, 8.566, 9.814], [8.208, 7.57, 8.656], [5.4, 6.366, 7.223], [3.919, 6.022, 5.172], [6.625, 0.3, 8.397], [1.715, 1.569, 8.198], [3.167, 1.727, 10.598], [4.995, 1.237, 6.564], [9.597, 8.398, 8.387], [3.162, 4.442, 8.628], [3.12, 7.67, 7.101], [1.366, 6.71, 5.355], [5.913, 4.206, 9.77], [10.184, 4.575, 17.286], [1.648, 9.833, 22.823], [1.649, 6.336, 22.828], [10.074, 6.623, 13.863], [4.836, 4.663, 18.586], [1.647, 2.833, 22.824], [4.376, 1.421, 17.936], [7.944, 9.918, 17.926], [0.858, 1.116, 18.536], [10.22, 6.551, 19.086], [3.85, 1.448, 15.832], [3.1, 5.812, 18.506], [2.697, 0.625, 18.49], [4.053, 4.586, 20.814], [5.869, 9.498, 14.821], [9.303, 4.591, 20.813], [2.799, 8.084, 22.399], [5.029, 9.632, 18.549], [1.941, 5.232, 16.097], [9.307, 8.083, 20.814], [1.194, 10.131, 14.666], [2.796, 1.084, 22.396], [6.574, 1.086, 21.01], [0.223, 8.368, 14.737], [0.213, 9.834, 21.294], [5.464, 6.335, 21.298], [3.78, 7.859, 18.705], [9.508, 8.41, 18.09], [9.3, 1.09, 20.811], [1.328, 4.586, 21.009], [9.34, 9.838, 22.762], [9.338, 2.838, 22.764], [5.338, 6.532, 19.223], [9.341, 6.335, 22.77], [7.522, 7.583, 17.16], [10.413, 7.022, 16.4], [1.23, 6.087, 17.846], [9.018, 3.974, 18.744], [6.578, 4.587, 21.008], [1.917, 7.966, 17.996], [0.306, 2.887, 19.24], [3.822, 4.317, 14.646], [4.05, 1.085, 20.814], [6.9, 6.335, 22.827], [4.09, 9.836, 22.772], [8.424, 2.12, 18.248], [10.07, 5.234, 15.316], [8.045, 1.086, 22.396], [0.02, 9.863, 19.091], [4.09, 6.333, 22.767], [8.05, 8.084, 22.398], [1.333, 8.085, 21.008], [2.796, 4.583, 22.398], [6.897, 2.837, 22.825], [6.58, 8.084, 21.01], [5.46, 2.836, 21.298], [6.899, 9.834, 22.824], [6.157, 9.081, 16.923], [0.9, 1.747, 16.593], [5.461, 9.834, 21.299], [5.367, 2.758, 19.122], [10.082, 9.42, 16.452], [0.21, 2.836, 21.295], [8.137, 5.124, 15.425], [8.047, 4.586, 22.397], [1.324, 1.085, 21.007], [2.622, 3.135, 15.741], [0.212, 6.336, 21.298], [5.281, 5.314, 16.684], [3.767, 6.215, 15.555], [4.055, 8.091, 20.817], [4.087, 2.835, 22.766], [7.266, 4.773, 18.294], [1.211, 5.709, 11.892], [5.668, 8.304, 13.398], [4.421, 9.093, 12.131], [5.023, 5.074, 12.732], [6.244, 0.896, 16.936], [6.218, 1.301, 14.593], [7.098, 5.786, 16.761], [2.295, 7.494, 14.372], [2.136, 7.164, 12.536], [10.064, 1.492, 13.602], [7.692, 1.186, 12.628], [4.509, 7.846, 16.748], [3.272, 10.328, 14.101], [9.311, 5.716, 11.856], [3.449, 3.298, 17.555], [8.524, 1.096, 15.825], [10.345, 0.62, 15.552]]}, "structure_after_r2SCAN": {"cell_angstrom": [10.5, 10.5, 28.0], "elements": "O Si O Si O O O Si Si Si Si O O O O O O O Si O O O O O O O O Si Si O O O Si Si Si Si O O O O O Si O Si Si O O Si O O O Si Si Si O O Si O O O O O O O O O O Si Si O O Si O O O O Hf O Hf O Hf O O O O O O O Hf O O O O Hf O Hf Hf Hf Hf Hf O O O O O O O O Hf Hf O O O O O O O O Hf Hf O O Hf O Hf O O Hf O Hf O Hf O O Hf O Hf O Hf Hf O Hf O O O O Ga O Ca O Ca Ga O Ga O O O Ca Ca O O Ga", "tags": "111000110111011110001100110111010010110011110001111000000001000001000001122112111111121221121221221122221211112111222112122222222112112122121122111111111111111111", "positions_angstrom": [[0.398, 3.678, 14.189], [3.212, 2.282, 12.091], [6.052, 2.935, 8.862], [8.991, 2.382, 6.276], [5.299, 9.043, 7.175], [9.316, 6.219, 5.19], [1.91, 1.85, 13.074], [8.925, 0.343, 12.647], [4.609, 7.704, 7.758], [1.542, 4.389, 11.129], [7.552, 2.69, 11.614], [1.672, 10.241, 10.087], [9.418, 9.768, 7.537], [9.759, 0.1, 11.275], [6.98, 5.402, 9.609], [3.403, 6.764, 11.496], [4.428, 4.923, 9.587], [3.86, 3.095, 8.063], [1.38, 1.75, 6.635], [6.755, 5.609, 5.182], [2.957, 3.903, 11.887], [4.621, 7.842, 9.399], [10.026, 8.776, 5.189], [5.055, 3.831, 5.923], [8.85, 9.543, 13.553], [7.964, 1.988, 10.199], [8.08, 2.36, 7.63], [4.578, 7.816, 11.037], [0.414, 2.614, 12.986], [8.474, 3.713, 12.372], [10.437, 7.407, 7.387], [4.455, 1.802, 12.929], [5.292, 5.45, 5.856], [2.692, 6.386, 6.207], [2.608, 0.823, 9.342], [8.342, 5.941, 8.815], [5.97, 7.3, 11.798], [9.564, 5.568, 9.717], [0.071, 2.704, 6.548], [8.96, 0.892, 5.571], [1.87, 4.357, 9.566], [0.442, 9.553, 10.856], [0.472, 3.194, 11.479], [7.494, 1.108, 17.145], [9.948, 10.167, 6.039], [8.339, 5.241, 7.375], [8.464, 3.611, 5.357], [7.194, 1.797, 8.794], [4.694, 6.871, 14.15], [0.924, 8.73, 12.155], [6.122, 3.584, 11.316], [4.161, 2.634, 6.541], [5.199, 0.071, 7.69], [8.218, 5.172, 5.756], [0.951, 0.298, 6.036], [2.693, 2.35, 5.869], [10.4, 7.28, 5.756], [2.547, 5.174, 7.3], [3.906, 0.121, 8.668], [10.302, 8.534, 9.801], [8.208, 7.57, 8.656], [5.4, 6.366, 7.223], [3.919, 6.022, 5.172], [6.625, 0.3, 8.397], [1.715, 1.569, 8.198], [3.107, 1.761, 10.563], [4.995, 1.237, 6.564], [9.597, 8.398, 8.387], [3.162, 4.442, 8.628], [3.12, 7.67, 7.101], [1.366, 6.71, 5.355], [5.896, 4.236, 9.78], [9.645, 4.757, 17.032], [1.15, 10.118, 22.552], [1.151, 6.62, 22.557], [9.802, 6.715, 13.646], [4.509, 4.894, 18.291], [1.148, 3.117, 22.553], [3.985, 1.574, 17.781], [7.569, 10.089, 17.786], [0.47, 1.373, 18.37], [9.751, 6.704, 18.86], [3.437, 1.543, 15.737], [2.809, 6.102, 17.778], [2.273, 0.779, 18.27], [3.555, 4.87, 20.543], [5.626, 9.604, 14.694], [8.804, 4.876, 20.542], [2.3, 8.369, 22.128], [4.613, 9.878, 18.39], [1.389, 5.28, 15.856], [8.808, 8.368, 20.544], [0.913, 10.203, 14.606], [2.297, 1.368, 22.125], [6.076, 1.371, 20.74], [-0.076, 8.45, 14.564], [-0.286, 10.118, 21.023], [4.965, 6.62, 21.027], [3.294, 8.135, 18.43], [9.146, 8.596, 17.922], [8.801, 1.374, 20.54], [0.83, 4.87, 20.738], [8.841, 10.122, 22.491], [8.839, 3.122, 22.493], [4.825, 6.796, 18.97], [8.843, 6.62, 22.499], [7.156, 7.753, 16.929], [10.058, 7.114, 16.166], [0.756, 6.207, 17.595], [8.544, 4.194, 18.521], [6.08, 4.871, 20.737], [1.354, 8.12, 17.877], [-0.125, 3.181, 18.977], [3.409, 4.457, 14.545], [3.551, 1.369, 20.543], [6.402, 6.619, 22.556], [3.592, 10.121, 22.501], [7.978, 2.337, 18.021], [9.726, 5.292, 15.051], [7.546, 1.37, 22.125], [-0.41, 10.141, 18.844], [3.592, 6.617, 22.496], [7.551, 8.369, 22.127], [0.835, 8.369, 20.737], [2.297, 4.867, 22.127], [6.398, 3.122, 22.554], [6.082, 8.368, 20.739], [4.961, 3.121, 21.027], [6.401, 10.118, 22.554], [5.792, 9.246, 16.776], [0.501, 1.926, 16.408], [4.963, 10.119, 21.028], [4.978, 2.997, 18.882], [9.662, 9.511, 16.232], [-0.288, 3.12, 21.024], [7.752, 5.299, 15.09], [7.549, 4.87, 22.126], [0.826, 1.369, 20.736], [2.226, 3.224, 15.578], [-0.286, 6.621, 21.027], [4.975, 5.483, 16.406], [3.304, 6.319, 15.508], [3.557, 8.375, 20.546], [3.588, 3.119, 22.495], [6.806, 5.004, 18.043], [0.973, 5.716, 11.805], [5.406, 8.332, 13.362], [4.298, 9.139, 12.012], [4.75, 5.136, 12.761], [5.876, 1.045, 16.746], [6.06, 1.351, 14.421], [6.768, 5.976, 16.453], [1.968, 7.555, 14.282], [1.883, 7.173, 12.456], [9.845, 1.476, 13.44], [7.504, 1.224, 12.495], [4.076, 8.146, 16.529], [3.002, 10.384, 14.121], [8.996, 5.832, 11.746], [3.04, 3.478, 17.377], [8.185, 1.207, 15.658], [10.021, 0.703, 15.415]]}, "run_times": ["melt and quench of 2 cells with the learned potential PET-MAD, 64 runs (162 atoms): 1,924 to 5,153 s each on 4 vCPUs (AMD EPYC, Intel Xeon).", "r²SCAN relaxation, 127 runs (162 atoms): 104 to 951 s each on 16 vCPUs (AMD EPYC, Intel Xeon).", "HSE06 single point, 4 runs (162 atoms): 453 to 1,264 s each on 16 vCPUs (AMD EPYC, Intel Xeon)."]}